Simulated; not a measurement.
{"formula": "MgCdTe2", "space_group": "R3m", "property": "orbital make-up of the electronic states", "method": {"name": "r²SCAN+rVV10, with Löwdin's projections of the states", "program": "our DFT code", "known_error": "In our tests on 61 crystals, our DFT code and VASP agreed within 0.05 eV on a centre and 1 point on a share nine times in ten, but another choice of orbitals often changes a share by 10 to 60% of itself, and typically moves a centre by 0.1 eV, or by 0.3 for an early metal's d and 0.7 for a metal's p."}, "notes": ["Our DFT code projects the states on free atoms' orbitals, made orthogonal by Löwdin's method, and our own script averages over energy, so counts and shares are approximate.", "A shell's centre is the mean energy of the middle 80% of its filled states, over all its element's atoms, and its marks are the means around their 10% and 90% points. Its count includes its share of the bonds, so a formally empty shell has one too.", "In our tests against measurement (in arXiv:1505.05245 and arXiv:2007.11150), r²SCAN put the d states of Zn and Cd 1.6 to 3.2 eV too high.", "Energies are from the valence-band top, and states are counted down to −17 eV. A shell may have gaps between its marks, so its centre is a mean and needn't be a level. Weight in a distant band can pull a mark far out, and the centre too.", "The shares of the highest filled and the lowest empty state are means over any states that are degenerate with them. Those within 0.3 eV can differ, since a flatter band nearby can outweigh that state.", "These states are calculated without spin–orbit coupling, which would split Te 5p.", "The remaining notes are on the crystal's structure and ground state.", "The gap in r²SCAN+rVV10 is typically 20 to 30% too narrow, by our tests.", "With spin–orbit coupling a gap in r²SCAN+rVV10 is usually too narrow, so it needn't be nearer the real one than the gap without."], "caution": "Some of these results are doubtful; see the notes after them.", "structure": {"cell": {"a": 4.585, "c": 22.402}, "sites": [["Mg", "3a", 0, 0, 0], ["Cd", "3a", 0, 0, 0.4986], ["Te", "3a", 0, 0, 0.3725], ["Te", "3a", 0, 0, 0.8756]], "relaxed_in": "r²SCAN+rVV10", "starting_structure": "a calculated one from the Alexandria database"}, "values": {"filled_shells": {"Cd 4d": {"electrons_per_atom": 10.0, "centre_eV": -8.06, "lower_mark_eV": -8.3, "upper_mark_eV": -7.8}, "Te 5s": {"electrons_per_atom": 1.9, "centre_eV": -10.49, "lower_mark_eV": -10.8, "upper_mark_eV": -8.4}, "Te 5p": {"electrons_per_atom": 5.2, "centre_eV": -1.77, "lower_mark_eV": -3.6, "upper_mark_eV": -0.6}}, "shares_within_0.3_eV_of_the_valence_band_top_percent": {"Te 5p": 94, "Cd 4d": 3, "the rest": 3}, "shares_within_0.3_eV_of_the_conduction_band_bottom_percent": {"Te 5s": 22, "Te 5p": 13, "the rest": 65}, "shares_of_the_highest_filled_state_percent": {"Te 5p": 95, "Cd 4d": 3, "the rest": 2}, "shares_of_the_lowest_empty_state_percent": {"Te 5s": 25, "Te 5p": 6, "the rest": 69}}, "ground_state": {"method": "r²SCAN+rVV10", "program": "our DFT code", "energy_above_hull_meV_per_atom": 2, "magnetic_order": "none"}, "notes_on_the_results": {"notes": ["The rest of the states lies in shells that aren't named, such as most elements' outer s, or in no orbital, as between the atoms. At the conduction-band bottom it is so large that the named shells are a poor description. Most metals' empty p shells aren't projected on, so their neighbours' counts and shares take in part of that weight."]}, "run_times": {"this_property": ["Our DFT code, r²SCAN+rVV10 single point with density of states (4 atoms, 7×7×7 k-mesh, 14×14×14 k-mesh for the density of states): 10 s on 16 vCPUs (AMD EPYC)."]}}